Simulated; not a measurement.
{"formula": "Ti2AuZn", "space_group": "P4/mmm", "property": "orbital make-up of the electronic states", "method": {"name": "r²SCAN, with Löwdin's projections of the states", "program": "our DFT code", "known_error": "In our tests on 61 crystals, our DFT code and VASP agreed within 0.05 eV on a centre and 1 point on a share nine times in ten, but another choice of orbitals often changes a share by 10 to 60% of itself, and typically moves a centre by 0.1 eV, or by 0.3 for an early metal's d and 0.7 for a metal's p."}, "notes": ["Our DFT code projects the states on free atoms' orbitals, made orthogonal by Löwdin's method, and our own script averages over energy, so counts and shares are approximate.", "A shell's centre is the mean energy of the middle 80% of its filled states, over all its element's atoms, and its marks are the means around their 10% and 90% points. Its count includes its share of the bonds, so a formally empty shell has one too.", "In our tests against measurement (in arXiv:1505.05245 and arXiv:2007.11150), r²SCAN put the d states of Zn and Cd 1.6 to 3.2 eV too high.", "Energies are from the Fermi level, and states are counted down to −12 eV, or −17 for Ti 3d and Zn 3d. A shell may have gaps between its marks, so its centre is a mean and needn't be a level. Weight in a distant band can pull a mark far out, and the centre too.", "Densities of states are of both spins, and are converged to about 5%, except beside narrow peaks and in dips. Those at the Fermi level are averaged over about 0.1 eV, so beside a steep edge they take in its tail.", "The rest of the states lies in shells that aren't named, such as most elements' outer s, or in no orbital, as between the atoms. Most metals' empty p shells aren't projected on, so their neighbours' counts and shares take in part of that weight.", "These states are calculated without spin–orbit coupling, which would split Au 5d.", "The remaining notes are on the crystal's structure and ground state.", "r²SCAN can give a metal moments that are too large, or that the real one lacks, and can choose the wrong order."], "values": {"filled_shells": {"Ti 3d": {"electrons_per_atom": 3.0, "centre_eV": -1.53, "lower_mark_eV": -5.1, "upper_mark_eV": -0.3}, "Au 5d": {"electrons_per_atom": 9.5, "centre_eV": -5.33, "lower_mark_eV": -6.3, "upper_mark_eV": -4.1}, "Zn 3d": {"electrons_per_atom": 9.9, "centre_eV": -7.29, "lower_mark_eV": -7.5, "upper_mark_eV": -6.7}}, "states_at_the_fermi_level_per_eV_per_atom": 0.6, "mean_states_per_eV_per_atom_in_ranges_from_the_fermi_level": {"−1.5 to 0 eV": 0.87, "−0.3 to 0 eV": 0.71, "0 to 0.3 eV": 0.59, "0 to 1.5 eV": 0.75}, "shares_at_the_fermi_level_percent": {"Ti 3d": 75, "Au 5d": 5, "Zn 3d": 1, "the rest": 20}, "states_at_the_fermi_level_per_eV_per_atom_of_its_element": {"Ti 3d": 0.9, "Au 5d": 0.11, "Zn 3d": 0.016}}, "structure": {"cell": {"a": 4.012, "c": 4}, "sites": [["Ti", "2e", 0, 0.5, 0.5], ["Au", "1a", 0, 0, 0], ["Zn", "1c", 0.5, 0.5, 0]], "relaxed_in": "r²SCAN", "starting_structure": "a calculated one from the Alexandria database"}, "ground_state": {"method": "r²SCAN", "program": "our DFT code", "energy_above_hull_meV_per_atom": 4, "magnetic_order": "antiferromagnetic"}, "notes_on_the_results": {"notes": ["Within 1.5 eV of the Fermi level the density of states, per eV and atom and averaged over about 0.1 eV, is highest (1.03) at +0.80 eV. Within 1.5 eV of the Fermi level it is lowest (0.58) at +0.10 eV."]}, "run_times": {"this_property": ["Our DFT code, r²SCAN single point with density of states (8 atoms, 405 k-points, 2,048-point k-mesh for the density of states, spin-polarised): 23 s on 16 vCPUs (AMD EPYC)."]}}